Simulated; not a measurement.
{"formula": "GaAl2N3", "space_group": "Cm", "property": "point defect", "of": {"defect": "N on Al's site", "site": ["Al", "2a", 0.6655, 0, 0.3325]}, "method": {"name": "HSE06 supercell at one k-point, with the atoms held where r²SCAN left them after a search in PBEsol, and corrected for its size", "program": "VASP 6.6.1, with our DFT code for the band gap and the permittivities, and pydefect 0.10.1 for the correction", "known_error": "This sort of defect wasn't checked systematically, but donors' levels deeper than 0.1 eV were 0.3 eV from measured ones on average, and anion vacancies' 0.5 eV."}, "notes": ["Only the nearest neighbours are listed, so longer bonds may be left out.", "The remaining notes are on the crystal's structure and ground state.", "The gap in r²SCAN is typically 20 to 30% too narrow, by our tests."], "caution": "Some of these results are doubtful; see the notes after them.", "values": {"host_band_gap_eV": 4.68, "stable_charges": [2, 1, 0, -1, -2], "further_charges_may_be_stable": true, "transition_levels": [{"charges": "+2/+1", "above_valence_band_eV": 1.07, "below_conduction_band_eV": 3.61}, {"charges": "+1/0", "above_valence_band_eV": 2.2, "below_conduction_band_eV": 2.49}, {"charges": "0/-1", "above_valence_band_eV": 2.71, "below_conduction_band_eV": 1.98}, {"charges": "-1/-2", "above_valence_band_eV": 3.86, "below_conduction_band_eV": 0.82}]}, "structure": {"cell": {"a": 11.475, "b": 3.131, "c": 7.414, "beta": 104.81}, "sites": [["Ga", "2a", 0, 0, 0], ["Ga", "2a", 0.3325, 0, 0.6641], ["Al", "2a", 0.0556, 0, 0.6086], ["Al", "2a", 0.3866, 0, 0.2773], ["Al", "2a", 0.6655, 0, 0.3325], ["Al", "2a", 0.7208, 0, 0.945], ["N", "2a", 0.1281, 0, 0.8691], ["N", "2a", 0.1785, 0, 0.4785], ["N", "2a", 0.4621, 0, 0.5367], ["N", "2a", 0.5144, 0, 0.1574], ["N", "2a", 0.7913, 0, 0.2067], ["N", "2a", 0.8451, 0, 0.8202]], "relaxed_in": "r²SCAN", "starting_structure": "a calculated one from the Materials Project"}, "ground_state": {"method": "r²SCAN", "program": "our DFT code", "energy_above_hull_meV_per_atom": 6, "magnetic_order": "none"}, "notes_on_the_results": {"notes": ["Charges from +2 to −2 were calculated, in a supercell of 96 atoms whose images lie 9.7 Å apart. There, at one mean-value k-point, away from Γ, VASP relaxed 19 defect structures with PBEsol, and then, with r²SCAN, the best at each charge that the defect held. A relaxation stops, often at its first step in the second functional, once it is predicted to gain under 4 meV more in the first or 8 meV in the second, and that gain is counted. One that runs out of steps may have up to 50 meV left. The size correction (after Kumagai and Oba) uses a static permittivity of 8.3 to 9.5 by axis. Of three sites it is on the one that is lowest at a charge of +2, by 0.19 and 0.45 eV in PBEsol. Its other charges were started only there, and on another site its levels may differ. Of the four sites that Al has, only three were calculated.", "VASP then ran HSE06 on five of the defect's structures and on the perfect cell, with the atoms held. Those are the states that were stable in r²SCAN or might become so, and the hybrid hasn't tested any other charge. The valence-band top is the perfect cell's highest level, moved by r²SCAN's step from its k-point to the true top, and the gap of 4.7 eV is HSE06's by our DFT code.", "As the Fermi level rises through the gap, the defect's charge seems to go from +2 to +1, then 0, then −1, then −2. (+2/+1) lies 1.07 eV above the valence-band top and 3.61 eV below the conduction-band bottom. (+1/0) lies 2.20 eV above the valence-band top and 2.49 eV below the conduction-band bottom. (0/−1) lies 2.71 eV above the valence-band top and 1.98 eV below the conduction-band bottom. (−1/−2) lies 3.86 eV above the valence-band top and 0.82 eV below the conduction-band bottom.", "Counting from the valence-band top, the study from r²SCAN's energies, in the same gap, has (+2/+1) at 0.98 eV; (+1/0) at 2.30 eV; (0/−1) at 2.62 eV; (−1/−2) at 3.91 eV.", "At a charge of +2, it has 4 N at 1.53 to 1.60 Å, where Al had 4 N at 1.88 to 1.91 Å. At a charge of +1, with one unpaired electron and 81% of the atoms' spin on two N, it has 3 N at 1.49 Å, where Al had 4 N at 1.88 to 1.91 Å (of which 1 N is now 2.43 Å away), and lies 0.3 Å off the site. At a charge of 0, it has 3 N at 1.52 to 1.58 Å, where Al had 4 N at 1.88 to 1.91 Å (of which 1 N is now 2.65 Å away). At a charge of −1, with one unpaired electron and 68% of the atoms' spin on one N, it has 2 N at 1.47 Å, where Al had 4 N at 1.88 to 1.91 Å (of which 2 N are now 2.55 to 3.02 Å away), and lies 1.0 Å off the site. At a charge of −2, it has 2 N at 1.55 to 1.59 Å, where Al had 4 N at 1.88 to 1.91 Å (of which 2 N are now 2.68 to 3.06 Å away), and lies 1.0 Å off the site.", "The study in r²SCAN has these doubts, which the hybrid hasn't tested. A separate search, for the crystal's doping limits, found this defect lower, with a formation energy at the valence-band top of 11.54 eV at a charge of −1, 15.51 eV at −2, 18.97 eV at −3 and 23.75 eV at −4, though perhaps on another site. So a stable charge or a level may be missing or wrong here.", "HSE06 often makes so wide a gap too narrow, by a few tenths of an eV or, in the widest, by over 2 eV, so levels may lie further from one edge or both than is given, and one just inside the true gap may be missed."]}, "run_times": {"this_property": ["Our DFT code, r²SCAN single point (12 atoms, 81 k-points): 15 s on 4 vCPUs (AMD EPYC 7R13).", "Our DFT code, HSE06 single point (12 atoms, 48 k-points): 28 s on 16 vCPUs (AMD EPYC).", "Our DFT code, r²SCAN single point with band energies (12 atoms, 162 k-points, bands at 4 k-points): 13 s on 4 vCPUs (AMD EPYC).", "Our DFT code, r²SCAN DFPT Γ-point phonons, permittivity and Born charges with their ground state (12 atoms, 81 k-points, further k-points of its own for the field's response): 54 s on 4 vCPUs (Intel Xeon 6975P-C).", "pydefect, finite-size charge corrections, 22 runs: 2 to 3 s each on 4 vCPUs (AMD EPYC), summing to 51 s.", "Its runs, timed or not, include those on the perfect crystal, and the semilocal search for the defect's structures."]}}